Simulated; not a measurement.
{"formula": "Y2Cr2O7", "space_group": "I4_1/a", "property": "effective masses", "method": {"name": "r²SCAN+U without spin–orbit coupling or phonons, as the bare bands' conductivity masses, averaged over each edge's carriers at 300 K", "program": "The DFT code and BoltzTraP2 26.3.1"}, "notes": ["A carrier's mass is the harmonic mean over directions.", "The distance to the next band is the least at one k-point, among the states within 0.1 eV of the edge.", "A density-of-states mass is that of one band with both spins which would hold as many carriers.", "The moments are held in their order, which a real crystal may have lost at 300 K. Another order, even of nearly the same energy, can halve or double a heavy mass.", "These masses can depend strongly on the U, and with the same U two codes differed by a quarter in one of our tests. Real carriers in such a crystal may hop as small polarons, which are left out.", "Coordinates of k are in the reciprocal axes of the conventional cell.", "The remaining notes are on the crystal's structure and ground state.", "r²SCAN+U can choose the wrong magnetic order, or give one to a crystal that really has none."], "caution": "Some of these results are doubtful; see the notes after them.", "structure": {"origin_choice": 2, "cell": {"a": 7.036, "c": 9.936}, "sites": [["Y", "8c", 0, 0, 0], ["Cr", "8d", 0, 0, 0.5], ["O", "4a", 0, 0.25, 0.125], ["O", "8e", 0, 0.25, 0.422], ["O", "16f", 0.2021, 0.0471, 0.6306]], "relaxed_in": "r²SCAN+U (U = 1 eV on Cr)", "starting_structure": "a calculated one from the Materials Project"}, "values": {"electron_mass_mₑ": 3.5, "electron_masses_by_direction_mₑ": {"in the ab plane": 3.0, "along c": 5.2}, "electron_density_of_states_mass_mₑ": 2.0, "effective_density_of_conduction_states_at_300_K_per_cm3": 7.3e+19, "conduction_bottom_at": "Γ", "distance_to_the_next_conduction_band_of_its_spin_eV": 0.16, "distance_to_the_conduction_bottom_of_the_other_spin_eV": 1.67, "hole_mass_mₑ": 3.3, "hole_masses_by_direction_mₑ": {"in the ab plane": 2.6, "along c": 7.0}, "hole_density_of_states_mass_mₑ": 6.4, "effective_density_of_valence_states_at_300_K_per_cm3": 4.1e+20, "valence_top_at": "near k = (0.7, 0.26, 0)", "distance_to_the_next_valence_band_of_its_spin_eV": 0.0, "distance_to_the_valence_top_of_the_other_spin_eV": 0.79}, "ground_state": {"method": "r²SCAN+U", "program": "dft", "energy_above_hull_meV_per_atom": 38, "magnetic_order": "ferromagnetic"}, "notes_on_the_results": {"notes": ["The gap of these bands, 0.44 eV, is well under HSE06's, 1.99, but HSE06 can overstate the gaps of such compounds, so either may be the nearer.", "The real crystal may be a metal, without these band edges.", "The remaining notes are on the crystal's structure and ground state.", "The crystal's relaxation began in space group P-1 with 22 atoms in the primitive cell, and ended within 0.03 Å of the higher symmetry of space group I4_1/a.", "Learned potentials relaxed some other structures of this formula and put them higher, and DFT didn't calculate them, so one may still be lower.", "In our tests on oxides of tetravalent or pentavalent Cr, so narrow a gap in r²SCAN with a U was typically a quarter of HSE06's. So it may be several times too narrow, though the only one that we could set against measurement was too wide."], "on_the_method": {"known_error": "We have no test on magnets or on bands as narrow as its electrons' and holes', whose masses depend strongly on the functional and the U, and whose real carriers often hop as small polarons."}}, "run_times": {"this_property": ["r²SCAN+U single point with band energies, 6 runs (22 atoms, 192 k-points, spin-polarised): from 38 s (bands at 1 k-point) to 81 s (bands at 320 k-points) on 16 vCPUs (AMD EPYC), summing to 6.3 min.", "BoltzTraP2, band interpolation and Boltzmann transport (22 atoms, 10 bands, 631 irreducible k-points): 13 s on 4 vCPUs (AMD EPYC).", "Together these used 1.7 vCPU-hours."]}}